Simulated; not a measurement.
{"formula": "Rh2PtCu", "space_group": "R3m", "property": "Bader charges", "method": {"name": "r²SCAN, with Bader's analysis of the density", "program": "our DFT code", "known_error": "In our tests on over 100 crystals, our DFT code's and VASP's mean charges of an element differed by 0.01 e in the median, and by about 0.3 e at most, in perchlorates, where our DFT code's match a calculation with all the electrons."}, "notes": ["Sites are numbered by element in the order of the structure's list, and are given only where an element's atoms differ by 0.05 e or more.", "A Bader charge is not an oxidation state: in a salt it's usually smaller, and in an alloy it also counts how the atoms share the space.", "Our own script averages the atoms' charges, and gives any maximum of the density on a bond between two like atoms of a non-metal or metalloid to those atoms.", "Electrons between the atoms, as in an electride, count as an atom's unless the density has a maximum there.", "The values leave out spin–orbit coupling."], "structure": {"cell": {"a": 2.699, "c": 26.046}, "sites": [["Rh", "3a", 0, 0, 0], ["Rh", "3a", 0, 0, 0.2513], ["Pt", "3a", 0, 0, 0.496], ["Cu", "3a", 0, 0, 0.7472]], "relaxed_in": "r²SCAN", "starting_structure": "a calculated one from the Alexandria database"}, "values": {"mean_charges_e": {"Rh": 0.0, "Pt": -0.25, "Cu": 0.25}, "charges_of_unlike_sites_e": {"Rh1": -0.08, "Rh2": 0.08}, "mean_basin_volumes_Å3": {"Rh": 13.9, "Pt": 15.8, "Cu": 11.1}}, "ground_state": {"method": "r²SCAN", "program": "our DFT code", "energy_above_hull_meV_per_atom": 73, "magnetic_order": "none"}, "run_times": {"this_property": ["Our DFT code, r²SCAN single point with Bader charges (4 atoms, 4,563 k-points): 78 s on 4 vCPUs (Intel Xeon)."]}}